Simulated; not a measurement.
{"formula": "BaHo2ZnO5", "space_group": "Pnma", "property": "relaxed structure and ground state", "method": {"name": "PBE0", "program": "our DFT code", "in_general": "The crystal is relaxed with density functional theory in our DFT code, a plane-wave PAW code, using PBE0, a hybrid functional with a quarter of exact exchange, with spin. DFT starts from a learned potential's guess (PET-MAD or PET-OMat) where that lies near the starting structure, and from the starting structure too where the guess goes far. A few collinear magnetic orders are tried wherever a moment survives, and the relaxation keeps the starting symmetry unless such an order lowers it. All this is at 0 K, for perfectly ordered crystals, without zero-point energy, spin–orbit coupling, a Hubbard U or long-range dispersion forces. Here r²SCAN relaxes each crystal first and searches its magnetic orders. PBE0 then relaxes it again on a coarser k-mesh, and its energy is corrected to the usual mesh by the change that r²SCAN shows between the two. In HSE06, where we tested it, that leaves an error of about 2 meV per atom in an insulator, and up to 20 in a metal. Where both functionals give a crystal no moments and a gap of over 0.15 eV, and r²SCAN shows that the coarser mesh displaces its structure, that is corrected in the same way.", "caveats": ["Holding 4f in the core can leave false steps in formation energy against La and Lu, which keep it in the valence. We haven't measured them in PBE0. A frozen 4f shell overstates the lanthanides' contraction. In our r²SCAN tests against measured cells, insulators' volumes were typically 2% too large with Pr or Nd and 1 to 2% too small with Dy to Tm, against 0.5% too large with Y, La or Lu.", "Our PAW files hold the 4f electrons of Ho in the core, as those of a trivalent ion, so its 4f moments and levels are left out unless a method treats that shell by name."]}, "notes": ["Ho is calculated as trivalent, with its 4f electrons held in the core, so their moment and levels are left out. Its PAW file is pslibrary's, regenerated by Quantum ESPRESSO 7.5's atomic code with an added f projector that was set by agreement with VASP.", "Holding 4f in the core can leave false steps in formation energy against La and Lu, which keep it in the valence. We haven't measured them in PBE0. A frozen 4f shell overstates the lanthanides' contraction. In our r²SCAN tests against measured cells, insulators' volumes were typically 2% too large with Pr or Nd and 1 to 2% too small with Dy to Tm, against 0.5% too large with Y, La or Lu."], "values": {"volume_Å3_per_atom": 13.62, "density_g_per_cm3": 8.3, "band_gap_eV": 5.44, "least_direct_gap_eV": 5.44, "magnetic_order_without_4f_moments": "none"}, "structure": {"cell": {"a": 12.265, "b": 5.676, "c": 7.041}, "sites": [["Ba", "4c", 0.1009, 0.25, 0.0774], ["Ho", "4c", 0.208, 0.25, 0.6198], ["Ho", "4c", 0.4258, 0.25, 0.8998], ["Zn", "4c", 0.3498, 0.25, 0.309], ["O", "4c", 0.3995, 0.25, 0.5754], ["O", "8d", 0.0662, 0.5018, 0.6636], ["O", "8d", 0.2248, 0.0007, 0.3586]], "relaxed_in": "PBE0", "starting_structure": "a measured one from the Crystallography Open Database", "before_relaxation": {"space_group": "Pnma", "cell": {"a": 12.348, "b": 5.714, "c": 7.074}, "sites": [["Ba", "4c", 0.0997, 0.25, 0.0765], ["Ho", "4c", 0.208, 0.25, 0.6201], ["Ho", "4c", 0.4256, 0.25, 0.8995], ["Zn", "4c", 0.3504, 0.25, 0.3099], ["O", "4c", 0.4029, 0.25, 0.577], ["O", "8d", 0.0719, 0.503, 0.6618], ["O", "8d", 0.2218, 0.004, 0.3447]]}}, "measured": ["Measured at an unlisted temperature: a = 12.348 Å, b = 5.714 Å and c = 7.074 Å (Nakamura et al., Journal of the Ceramic Society of Japan 126, 292, 2018; COD 1549363). The relaxed volume is 1.8% smaller. In the measured cell, the relaxed fractional coordinates put every atom within 0.11 Å of its measured place."], "notes_on_the_results": {"notes": ["Relaxed BaHo₂ZnO₅: space group Pnma, 36 atoms in the primitive cell, 13.62 Å³ per atom, 8.30 g/cm³", "Neighbours: Ba has 11 O at 2.69 to 3.27 Å and 1 Zn at 3.18 Å. Ho1 and Ho2 have 7 O at 2.27 to 2.37 Å and 1 Zn at 2.79 to 3.03 Å. Zn has 5 O (1 at 1.97, 2 at 2.02 and 2 at 2.12 Å) and 2 Ho at 2.79 and 3.03 Å [ZnO₅ square pyramid]. O1 has 1 Zn at 1.97 Å, 2 Ho at 2.31 and 2.37 Å and 3 Ba (1 at 2.69 and 2 at 2.84 Å). O2 and O3 have 1 Zn at 2.02 to 2.12 Å, 3 Ho at 2.27 to 2.35 Å and 2 Ba at 2.87 to 3.27 Å. The shortest Ho–Ho distance is 3.32 Å, Ba–Ho 3.48 Å and Ba–Ba 3.92 Å.", "Formation energy: −3.033 eV per atom, from bcc Ba (space group Im-3m), hcp Ho (space group P6_3/mmc, with weak ferrimagnetic 5d moments in PBE0), hcp Zn (space group P6_3/mmc) and O₂ molecules.", "Magnetism: no moments. Ho's 4f moment is left out, since its 4f electrons are held in the core.", "r²SCAN had relaxed the crystal to 13.61 Å³ per atom.", "Band gap (PBE0): 5.44 eV, direct, at Γ. On this structure r²SCAN's gap is 3.67 eV, and direct."]}, "run_times": {"this_calculation": ["The learned potential PET-OMat, first guess at the structure, which DFT may not use (36 atoms): 9 s on 4 vCPUs (AMD EPYC).", "Our DFT code, r²SCAN single point, 3 runs (36 atoms): from 11 s (24 k-points, spin-polarised) to 13 s (80 k-points) on 16 vCPUs (AMD EPYC), summing to 36 s.", "Our DFT code, r²SCAN single point (36 atoms, 8 k-points): 12 s on 4 vCPUs (AMD EPYC).", "Our DFT code, r²SCAN relaxation (36 atoms, 24 k-points, 5 steps): 10 s on 16 vCPUs (AMD EPYC).", "Our DFT code, PBE0 relaxation (36 atoms, 8 k-points, 6 steps): 8.8 min on 16 vCPUs (Intel Xeon).", "Our DFT code, r²SCAN single point with band energies, 3 runs (36 atoms, 24 k-points): from 10 s (bands at 15 k-points) to 19 s (bands at 12 k-points) on 16 vCPUs, summing to 48 s.", "Our DFT code, r²SCAN single point with band energies (36 atoms, 24 k-points, bands at 6 k-points): 28 s on 4 vCPUs (AMD EPYC).", "Our DFT code, PBE0 single point with band energies (36 atoms, 18 k-points, bands at 3 k-points): 3.5 min on 16 vCPUs (AMD EPYC).", "Together these used 3.7 vCPU-hours."]}}